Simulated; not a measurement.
{"formula": "Ba2CrTiSe6", "space_group": "P-3m1", "property": "band gap", "method": {"name": "HSE06, without phonons or spin–orbit coupling", "program": "dft", "known_error": "In our tests HSE06 left no gap in two magnets that are measured to have one of about 1 eV or more."}, "notes": ["The calculation keeps the crystal's symmetry, so it could miss a gap that needs orbitals or charges to order, or atoms to pair.", "The remaining notes are on the crystal's structure and ground state.", "Without a U, r²SCAN+rVV10 can turn an insulating sulfide or selenide with moments into a metal, as r²SCAN did GaV₄S₈ in our tests, though most such metals had no gap in HSE06 either.", "r²SCAN+rVV10 can give a metal moments that are too large, or that the real one lacks, and can choose the wrong order."], "caution": "The crystal's structure or ground state is in some doubt; see the notes after the results.", "values": {"band_gap_eV": 0.0}, "structure": {"cell": {"a": 6.967, "c": 6.005}, "sites": [["Ba", "2d", "1/3", "2/3", 0.245], ["Cr", "1a", 0, 0, 0], ["Ti", "1b", 0, 0, 0.5], ["Se", "6i", 0.1688, 0.8312, 0.7539]], "relaxed_in": "r²SCAN+rVV10", "starting_structure": "a calculated one, made by putting other elements into a structure from the Materials Project or the Crystallography Open Database and relaxing it with the learned potential PET-OMat"}, "ground_state": {"method": "r²SCAN+rVV10", "program": "dft", "energy_above_hull_meV_per_atom": 41, "band_gap_eV": 0.0, "magnetic_order": "antiferromagnetic"}, "notes_on_the_results": {"notes": ["The remaining notes are on the crystal's structure and ground state.", "A non-collinear magnetic order, of which none was calculated, is likely to be lower."]}, "run_times": {"this_property": ["HSE06 single point with band energies, 2 runs (20 atoms, 36 k-points, bands at 11 k-points, spin-polarised): 17 to 21 min each on 32 vCPUs (AMD EPYC).", "PBEsol+U single point, 6 runs (20 atoms, 12 k-points, spin-polarised): 15 to 39 s each on 4 vCPUs (AMD EPYC), summing to 3.0 min.", "PBEsol+U search for the lowest filling of the orbitals (20 atoms, 12 k-points, spin-polarised, light settings): 17 s on 4 vCPUs (AMD EPYC).", "Together these used 20 vCPU-hours."]}}